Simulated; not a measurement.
{"material": "amorphous As₄₁Ge₂₈Te₂₄Se₇", "nominal_atomic_percent": {"As": 41.0, "Ge": 28.0, "Se": 7.0, "Te": 24.0}, "how_its_cells_were_made": "A learned potential (a NEP) cooled 6 melts of about 100 atoms (starting temperature 1200 K) at 0.7 K/ps, under 0.3 GPa, and another, PET-MAD, annealed them. VASP, in r²SCAN+rVV10 without spin, then relaxed each glass's atoms and volume at 0 K. The melts were cooled under a load, which was chosen to bring six trial glasses near their measured densities. So fast a quench leaves more disorder than a real glass has, and the composition may really crystallise or unmix.", "cell": "Number 6 of 6. One cell's values scatter about the glass's.", "atoms_in_the_cell": {"As": 42, "Ge": 29, "Se": 7, "Te": 25}, "structure": {"method": "A learned potential's quench, last relaxed in r²SCAN+rVV10 by our DFT code.", "cubic_cell_side_angstrom": 14.352, "positions_angstrom": {"As": [[11.89, 6.57, 0.33], [3.89, 5.96, 7.8], [1.83, 10.1, 2.24], [2.83, 13.78, 1.69], [3.76, 6.81, 14.31], [11.82, 0.09, 8.6], [10.79, 4.46, 14.1], [13.03, 3.24, 7.44], [5.49, 8.99, 11.82], [2.25, 0.9, 3.61], [5.19, 1.85, 4.51], [3.96, 10.65, 1.11], [12.52, 4.53, 1.55], [0.27, 2.04, 6.03], [11.56, 14.24, 12.01], [0.52, 2.48, 2.92], [13.5, 6.66, 9.09], [7.5, 2.38, 5.14], [1.8, 4.09, 9.15], [12.16, 12.6, 10.21], [3.92, 5.33, 12.34], [1.44, 9.69, 12.52], [0.86, 10.29, 5.86], [1.7, 7.96, 5.8], [0.29, 5.17, 7.46], [1.89, 0.67, 14.12], [10.67, 7.58, 2.23], [8.94, 10.72, 9.49], [3.82, 8.33, 7.01], [0.32, 8.98, 0.25], [10.84, 1.15, 5.59], [13.11, 1.11, 1.79], [1.43, 12.18, 12.77], [4.15, 1.36, 13.3], [10.79, 4.16, 3.48], [8.32, 6.76, 2.01], [5.07, 0.11, 0.91], [4.77, 6.92, 10.67], [2.33, 9.22, 8.82], [11.93, 13.41, 6.31], [14.31, 14.03, 6.65], [2.52, 11.54, 4.64]], "Ge": [[12.02, 8.96, 5.82], [10.79, 10.67, 13.18], [14.05, 2.96, 9.66], [2.41, 7.98, 3.45], [2.46, 2.7, 7.24], [6.35, 4.92, 12.86], [4.14, 10.25, 10.2], [3.22, 12.33, 11.08], [5.73, 9.55, 2.54], [8.74, 11.3, 11.86], [3.65, 9.11, 13.5], [6.99, 9.17, 9.02], [6.26, 5.17, 7.75], [9.22, 4.51, 1.65], [0.94, 13.37, 4.47], [8.59, 0.11, 5.29], [8.33, 8.42, 6.97], [10.93, 9.28, 9.55], [9.36, 0.17, 8.88], [10.58, 5.15, 6.25], [7.66, 12.8, 3.5], [6.61, 2.72, 7.41], [0.19, 13.13, 10.75], [7.64, 2.67, 1.26], [7.63, 9.69, 0.87], [5.39, 2.17, 2.13], [11.14, 1.71, 3.21], [1.79, 2.88, 0.84], [1.35, 6.77, 0.38]], "Se": [[13.5, 9.84, 4.14], [11.93, 12.7, 13.8], [7.98, 13.38, 7.38], [5.6, 11.16, 8.56], [3.93, 3.92, 1.36], [1.01, 6.22, 2.68], [12.31, 6.64, 5.33]], "Te": [[12.6, 4.87, 10.77], [6.33, 10.56, 4.83], [10.04, 7.04, 8.53], [10.34, 10.11, 1.45], [7.34, 2.48, 13.02], [3.48, 4.57, 5.61], [0.09, 1.27, 11.64], [8.9, 13.91, 11.5], [12.08, 8.83, 11.88], [5.27, 13.58, 4.43], [4.51, 1.26, 8.13], [0.47, 4.51, 13.59], [12.91, 10.12, 8.05], [5.12, 13.98, 11.54], [1.49, 7.17, 10.27], [7.65, 7.41, 13.9], [8.68, 2.68, 9.04], [9.22, 0.62, 1.69], [7.74, 6.15, 5.72], [7.15, 5.76, 10.38], [13.33, 13.04, 2.74], [9.68, 9.88, 5.23], [4.92, 7.21, 3.34], [1.97, 12.99, 8.84], [6.89, 11.68, 13.67]]}}, "density": {"method": "The volume that VASP's r²SCAN+rVV10 gave after the learned potential's quench.", "known_error": "It was about 4% under the measured density in 32 chalcogenide glasses and films.", "g_per_cm3": 5.05}, "thermal_conductivity": {"method": "Calculated by the harmonic theory of Allen and Feldman, in r²SCAN+rVV10 without spin, by our plane-wave PAW DFT code. That relaxed the cell's atoms again at its volume, to 0.003 eV/Å, and found its force constants by perturbation theory, at 300 eV and Γ. They were interpolated to 4×4×4 wavevectors. The long-ranged forces of the Born charges are left out in this cell, where the filled and empty levels at that k-point, which may be a defect's, lie within 0.5 eV, and the levels there are smeared by 0.05 eV. A mode's diffusivity sums its couplings to the others by the heat flux, and we gave that sum's delta function a Gaussian's standard deviation of 0.4 meV, which is four spacings of the lower half of the modes. The modes have Bose–Einstein statistics, and the structure is frozen at every temperature. Anharmonicity, the long free paths of sound waves, any electrons' heat and a film's interfaces are left out.", "known_error": "It usually reads low, and it failed its check on changes. For about 35 chalcogenide glasses and films at room temperature, it gave a median of about 0.75 of the measured value, and 0.6 to 1.15 for eight in ten. Most bulk selenides read about 0.7, as did Ge₂Sb₂Te₅, the best-measured film, while one laboratory's films and two Te-rich glasses mostly read high. It followed the changes among bulk Ge–Ga–Se glasses, but among like tellurides it did worse than assuming none. Other temperatures are unchecked, and many such glasses soften or crystallise below 600 K.", "at_300_k_w_per_m_k": 0.161, "along_x_y_and_z_at_300_k_w_per_m_k": [0.167, 0.16, 0.155], "by_temperature_w_per_m_k": {"100 K": 0.146, "150 K": 0.155, "200 K": 0.158, "250 K": 0.16, "300 K": 0.161, "400 K": 0.162, "500 K": 0.162, "600 K": 0.163}}, "run_times": ["r²SCAN+rVV10 relaxation, perturbation theory and Allen–Feldman sums in our DFT code (103 atoms): 1,207 s on 16 vCPUs (AMD EPYC)."]}